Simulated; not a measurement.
{"formula": "CePtGe", "space_group": "Pmmn", "property": "magnetic ground state among collinear orders", "method": {"name": "r²SCAN", "program": "dft", "known_error": "On compounds of Ce, Yb and the actinides in our tests, it told rightly whether a magnet has a net moment or is an antiferromagnet in 29 of 41, and gave moments to 30 of 43 that have no magnetic order. Its competing phases and elements may have used any of our builds. Put on one zero, their energies agreed within 0.13 meV per atom in nine of ten, but about one magnetic run in fifty ended in another state."}, "notes": ["The moments are spins alone, and a site's is that within a sphere whose radius is about 0.4 of its atom's shortest bond.", "A label such as Ce1 counts that element's sites, in the structure's order.", "The values with spin–orbit coupling rest on a further run, with no atom moved and the spins started along c. All the others leave it out. A small change in Ce's spin doesn't show that the coupling matters little.", "The polarisation is averaged over about 0.1 eV.", "r²SCAN leaves the 4f electron of trivalent Ce at the Fermi level, which can make an insulator a metal. A partly filled 4f shell has several states in r²SCAN, and a calculation can end in one that is up to 0.1 eV per atom above the lowest.", "r²SCAN can give a metal moments that are too large, or that the real one lacks, and can choose the wrong order.", "The moment on Ce is the spin alone, without the orbital moment, which opposes the spin and is usually larger."], "caution": "Some of these results are doubtful; see the notes after them.", "values": {"magnetic_order": "ferrimagnetic", "kind_of_order_is_decided_in_this_method": false, "net_moment_μB_per_formula_unit": 0.45, "magnetisation_T": 0.085, "site_moments_μB": {"Ce1": [0.73, -0.73], "Ce2": 0.89, "Ce3": [0.88, 0.85, -0.88], "Pt1": -0.02, "Pt2": [0.01, -0.01]}, "spin_polarisation_at_fermi_level_percent": 43, "with_spin_orbit": {"sizes_of_spin_moments_μB": {"Ce": {"from": 0.67, "to": 0.86}}, "net_spin_moment_μB_per_formula_unit": 0.44}, "without_it_on_the_same_k_points": {"sizes_of_spin_moments_μB": {"Ce": {"from": 0.72, "to": 0.89}}, "net_spin_moment_μB_per_formula_unit": 0.45}, "list_of_orders": [{"order": "spins opposed in half of the Ce1–Ce3 pairs at 3.68 Å, half of the Ce2–Ce3 pairs at 3.79 Å and all of the Ce1–Ce2 pairs at 3.87 Å", "energy_meV_per_magnetic_atom": -16.8}, {"order": "the ground state's order (spins opposed in 1/4 of the Ce1–Ce3 pairs at 3.68 Å, 1/4 of the Ce2–Ce3 pairs at 3.79 Å and half of the Ce1–Ce2 pairs at 3.87 Å)", "energy_meV_per_magnetic_atom": -16.7}, {"order": "spins opposed in 3/4 of the Ce1–Ce3 pairs at 3.68 Å, 1/4 of the Ce2–Ce3 pairs at 3.79 Å and all of the Ce1–Ce2 pairs at 3.87 Å", "energy_meV_per_magnetic_atom": -16.7}, {"order": "spins opposed in all of the Ce1–Ce3 pairs at 3.68 Å, none of the Ce2–Ce3 pairs at 3.79 Å and half of the Ce1–Ce2 pairs at 3.87 Å", "energy_meV_per_magnetic_atom": -12.2}, {"order": "spins opposed in none of the Ce1–Ce3 pairs at 3.68 Å, all of the Ce2–Ce3 pairs at 3.79 Å and all of the Ce1–Ce2 pairs at 3.87 Å", "energy_meV_per_magnetic_atom": 0}]}, "structure": {"origin_choice": 2, "cell": {"a": 4.465, "b": 14.747, "c": 7.606}, "sites": [["Ce", "2a", 0.25, 0.25, 0.2031], ["Ce", "2b", 0.25, 0.75, 0.2124], ["Ce", "4e", 0.25, 0.0034, 0.2841], ["Pt", "4e", 0.25, 0.1378, 0.5755], ["Pt", "4e", 0.25, 0.6041, 0.9183], ["Ge", "4e", 0.25, 0.1036, 0.9095], ["Ge", "4e", 0.25, 0.6555, 0.5888]], "relaxed_in": "r²SCAN", "starting_structure": "a calculated one from the Materials Project"}, "measured": ["The measured magnetic order is antiferromagnetic, at low temperature (quoted by Nikiforov et al., arXiv:1806.10323, 2018).", "A real order can be non-collinear, or repeat over a longer distance than any of the few arrangements that are calculated."], "ground_state": {"method": "r²SCAN", "program": "dft", "energy_above_hull_meV_per_atom": 0}, "notes_on_the_results": {"notes": ["By their coarse meshes of k-points, the list's energies can be several meV off.", "The magnetic order is undecided, since the lowest states are too close to rank with confidence. One of them has opposed spins and no net moment, and the values are for another. Spins are opposed in 1/4 of the Ce1–Ce3 pairs at 3.69 Å and in 1/4 of the Ce2–Ce3 pairs at 3.78 Å.", "This is the lowest state found from 61 collinear starts. The list's distances and energies, per Ce, are from rougher runs with fewer k-points, on the structure relaxed from parallel spins. With the two compared states relaxed and with the full k-points, this state lies 27 meV per Ce below parallel spins. The order that is lowest in the list ends 1.3 meV per Ce above this one. The list leaves out further states, from −16.5 up.", "In its magnetic order, a distortion shifts atoms by up to 0.06 Å, which is averaged out in the structure that is given."]}}